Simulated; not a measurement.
{"formula": "Ba6SeS5", "space_group": "C2/m", "property": "lattice thermal conductivity", "of": {"temperature_K": 300}, "method": {"name": "the phonons' Boltzmann equation with three-phonon, four-phonon and isotope scattering, and wave-like tunnelling between branches, on forces from r²SCAN+rVV10", "program": "The DFT code, phono3py 4.13 and FourPhonon 1.3, with our own scripts for the force constants", "known_error": "In our test of r²SCAN near 300 K on 44 crystals that are bonded in three dimensions, it lay typically 13% above single crystals' measured values and 50% above polycrystals', and one in ten was off by a factor of 2."}, "notes": ["Se and S are ordered here on sites with like surroundings, over which a real sample may mix them at random. The conductivity is the ordered model's. Scattering by disorder is left out, so the disordered alloy's may be several times lower, above all where it mixes unlike masses.", "The conductivity is a mean over directions, for the perfect lattice as it is at 0 K, whether or not that survives to this temperature.", "The force constants were fitted to the forces in 118 randomly displaced supercells, with Born charges found by perturbation theory with r²SCAN.", "The strongest bonds set the cubic forces' share, which says little of a loosely held atom.", "The carriers' medians are weighted by the heat that each mode carries, and that of the free path needn't be the product of the other two. These medians follow whichever modes still carry the heat, so more scattering can raise them.", "Branches are counted from the lowest at each wavevector.", "The phonons' mesh has 810 wavevectors, and a listed mode's share of the heat is that of all its equivalent wavevectors together. The modes nearest Γ also stand for the longer waves that the mesh misses, so their shares, and those of the lowest frequencies, depend on the mesh.", "Tunnelling between branches is in the conductivity, and is left out of the shares of the heat and of the medians.", "This cell is nearly made up of copies of a smaller one, whose branches it folds together, so tunnelling's share isn't settled. In our test, on structures that a learned potential relaxed and with its forces, practically pure MgO, Si and AlN in cells of 16 to 64 atoms got 11 to 25% less conductivity than in their own cells, and up to 22% of it counted as tunnelling, against under 1%.", "An element's sites are numbered in the order in which the structure lists them.", "Wavevectors q are in the reciprocal axes of the conventional cell. After ≡ comes the shortest equivalent one.", "The remaining notes are on the crystal's structure and ground state.", "The gap in r²SCAN+rVV10 is typically 20 to 30% too narrow, by our tests."], "structure": {"cell": {"a": 7.873, "b": 13.637, "c": 7.872, "beta": 109.48}, "sites": [["Ba", "4i", 0.2542, 0, 0.7465], ["Ba", "8j", 0.2465, 0.3306, 0.7478], ["Se", "2a", 0, 0, 0], ["S", "2d", 0, 0.5, 0.5], ["S", "4g", 0, 0.3332, 0], ["S", "4h", 0, 0.1658, 0.5]], "relaxed_in": "r²SCAN+rVV10", "starting_structure": "a calculated one from the Alexandria database"}, "values": {"conductivity_W_per_m_K": 5.4, "conductivity_by_axis_W_per_m_K": {"a": 5.5, "b": 5.1, "c": 5.6}, "principal_conductivities_W_per_m_K": [5.1, 5.4, 5.7], "isotopically_pure_conductivity_W_per_m_K": 5.4, "conductivity_in_100_nm_grains_W_per_m_K": 2.8, "conductivity_by_axis_within_one_100_nm_grain_W_per_m_K": {"a": 2.9, "b": 2.7, "c": 2.9}, "frequency_below_which_heat_is_carried_in_100_nm_grains_cm-1": {"50%": 55, "90%": 101}, "percent_of_heat_by_the_lowest_three_branches_in_100_nm_grains": 62, "lattice_thermal_diffusivity_mm2_per_s": 4.5, "isochoric_heat_capacity_MJ_per_m3_K": 1.2, "heat_carriers": {"median_free_path_nm": 85, "median_speed_km_per_s": 2.0, "median_lifetime_ps": 38, "percent_of_heat_capacity_that_carries_half_the_heat": 0.85}, "frequency_below_which_heat_is_carried_cm-1": {"50%": 34, "90%": 80}, "percent_of_heat_by_frequency_cm-1": {"0 to 20": 28, "20 to 40": 28, "40 to 60": 21, "60 to 80": 13, "80 to 100": 4, "100 to 120": 4, "over 120": 2}, "percent_of_heat_by_branch": {"1": 39, "2": 18, "3": 22, "4": 3, "5": 2, "6": 2, "7 to 36": 14}, "modes_that_carry_the_most_heat": [{"branch": 3, "at": "q = (0, 0, 1/9)", "equivalent_wavevectors": 2, "frequency_cm-1": 20, "speed_km_per_s": 3.9, "lifetime_ps": 320, "percent_of_heat": 4.4}, {"branch": 3, "at": "q = (1/9, 0, 0)", "equivalent_wavevectors": 2, "frequency_cm-1": 20, "speed_km_per_s": 3.9, "lifetime_ps": 300, "percent_of_heat": 4.1}, {"branch": 1, "at": "q = (0, 1/5, 1/9)", "equivalent_wavevectors": 4, "frequency_cm-1": 14, "speed_km_per_s": 2.1, "lifetime_ps": 370, "percent_of_heat": 2.5}, {"branch": 1, "at": "q = (1/9, 1/5, 0)", "equivalent_wavevectors": 4, "frequency_cm-1": 14, "speed_km_per_s": 2.1, "lifetime_ps": 360, "percent_of_heat": 2.4}, {"branch": 1, "at": "q = (0, 1/5, 0)", "equivalent_wavevectors": 2, "frequency_cm-1": 10, "speed_km_per_s": 2.0, "lifetime_ps": 620, "percent_of_heat": 2.3}, {"branch": 2, "at": "q = (1/9, 0, −1/9)", "equivalent_wavevectors": 2, "frequency_cm-1": 12, "speed_km_per_s": 2.0, "lifetime_ps": 610, "percent_of_heat": 2.2}, {"branch": 1, "at": "q = (1/9, 0, −1/9)", "equivalent_wavevectors": 2, "frequency_cm-1": 11, "speed_km_per_s": 2.0, "lifetime_ps": 590, "percent_of_heat": 2.1}, {"branch": 1, "at": "q = (1/9, 1/5, 1/9)", "equivalent_wavevectors": 4, "frequency_cm-1": 19, "speed_km_per_s": 1.9, "lifetime_ps": 390, "percent_of_heat": 1.8}], "heat_capacity_weighted_anharmonic_linewidth_percent_of_frequency": 2.2, "cubic_forces_at_classical_thermal_displacements_percent_of_harmonic": 19, "four_phonon_percent_of_heat_carrying_phonons_scattering": 7, "tunnelling_percent_of_conductivity": null}, "ground_state": {"method": "r²SCAN+rVV10", "program": "dft", "energy_above_hull_meV_per_atom": 3, "magnetic_order": "none"}, "notes_on_the_results": {"notes": ["The direction of the lowest principal value lies along b.", "The conductivity would be 8% higher without four-phonon scattering, and unchanged in the relaxation-time approximation.", "Our own correction for the longest sound waves, which phono3py's mesh samples poorly, gives 12% of the conductivity.", "The grains' walls are taken to scatter every phonon. The conductivity in grains includes 0.23 W/(m K) of tunnelling, which was calculated again with the walls' scattering added to the modes' widths. The values by axis within one grain include tunnelling.", "Tunnelling isn't calculated again for the mean values without four-phonon scattering and with one isotope of each element, but is held at 0.23 W/(m K).", "By the fitted force constants, the lowest optical mode at Γ is 74 cm⁻¹, with 99% of its kinetic energy on Ba (75% on Ba2 and 24% on Ba1); and the lowest mode of the waves that double the cell, at the zone-boundary point q = (1, 0, 0) ≡ (0, 1, 0), is 48 cm⁻¹, with 76% of its kinetic energy on Ba (52% on Ba1 and 23% on Ba2) and 15% on Se. A mode can be low because its atoms are heavy, so these shares needn't show which atom is held most loosely.", "A separate calculation of its harmonic spectrum, by frozen waves, found no imaginary mode at its own wavevectors."]}, "run_times": {"this_property": ["Drawing of randomly displaced supercells: 1 s on 4 vCPUs (Intel Xeon).", "r²SCAN+rVV10 single point, 122 runs: from 7 s (36 atoms, 6 k-points) to 58 s (60 atoms, 9 k-points) on 16 vCPUs, summing to 31 min.", "r²SCAN DFPT permittivity and Born charges with their ground state (12 atoms, 36 k-points, further k-points of its own for the field's response): 35 s on 16 vCPUs (AMD EPYC).", "phono3py and FourPhonon, phonon Boltzmann transport with three-phonon scattering and randomly sampled four-phonon processes, after a fit of force constants to given forces (12 atoms, 810 three-phonon q-points): 8.8 min on 16 vCPUs (AMD EPYC).", "Together these used 11 vCPU-hours."]}}